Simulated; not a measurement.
{"formula": "CrAlB4", "space_group": "Immm", "property": "Bader charges", "method": {"name": "r²SCAN, with Bader's analysis of the density", "program": "our DFT code", "known_error": "In our tests on over 100 crystals, our DFT code's and VASP's mean charges of an element differed by 0.01 e in the median, and by about 0.3 e at most, in perchlorates, where our DFT code's match a calculation with all the electrons."}, "notes": ["A Bader charge is not an oxidation state: in a salt it's usually smaller, and in an alloy it also counts how the atoms share the space.", "Our own script averages the atoms' charges, and gives any maximum of the density on a bond between two like atoms of a non-metal or metalloid to those atoms.", "Electrons between the atoms, as in an electride, count as an atom's unless the density has a maximum there.", "The remaining notes are on the crystal's structure and ground state.", "r²SCAN puts the magnetic metals Cr, Fe and Co too low in energy beside many of their compounds, so one that has been made can seem unstable, most of all where that element is among its competing phases.", "r²SCAN can give a metal moments that are too large, or that the real one lacks, and can choose the wrong order."], "values": {"mean_charges_e": {"Cr": 1.1, "Al": 2.42, "B": -0.88}, "mean_basin_volumes_Å3": {"Cr": 8.7, "Al": 3.8, "B": 9.0}}, "structure": {"cell": {"a": 2.99, "b": 5.128, "c": 6.331}, "sites": [["Cr", "2a", 0, 0, 0], ["Al", "2c", 0.5, 0.5, 0], ["B", "8l", 0, 0.3335, 0.2469]], "relaxed_in": "r²SCAN", "starting_structure": "a calculated one from the Alexandria database"}, "ground_state": {"method": "r²SCAN", "program": "our DFT code", "energy_above_hull_meV_per_atom": 31, "magnetic_order": "antiferromagnetic"}, "run_times": {"this_property": ["Our DFT code, r²SCAN single point with Bader charges (12 atoms, 924 k-points, spin-polarised): 18 s on 16 vCPUs (AMD EPYC)."]}}